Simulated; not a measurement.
{"formula": "CuInHfSe2S", "space_group": "Cmcm", "property": "effective masses", "method": {"name": "r²SCAN without spin–orbit coupling or phonons, as the bare bands' conductivity masses, averaged over each edge's carriers at 300 K", "program": "The DFT code and BoltzTraP2 26.3.1", "known_error": "In our tests against HSE06 with spin–orbit coupling, r²SCAN's mean masses were 8% off for the electrons of 12 semiconductors and 13% off for the holes of nine, which were mostly too light."}, "notes": ["A carrier's mass is the harmonic mean over directions.", "The distance to the next band is the least at one k-point, among the states within 0.1 eV of the edge.", "The remaining notes are on the crystal's structure and ground state.", "r²SCAN puts Cu's and Ag's filled d levels too high, so such a compound's gap is typically 0.6 to 1.1 eV too narrow, and can close."], "structure": {"cell": {"a": 3.787, "b": 14.353, "c": 9.839}, "sites": [["Cu", "4c", 0, 0.4644, 0.25], ["In", "4c", 0, 0.7316, 0.25], ["Hf", "4a", 0, 0, 0], ["Se", "8f", 0, 0.3706, 0.0474], ["S", "4c", 0, 0.0574, 0.25]], "relaxed_in": "r²SCAN", "starting_structure": "a calculated one from the Open Quantum Materials Database"}, "values": {"electron_mass_mₑ": 0.55, "electron_masses_by_direction_mₑ": {"along a": 0.24, "along c": 1.2, "along b": 2.0}, "electron_density_of_states_mass_mₑ": 0.78, "effective_density_of_conduction_states_at_300_K_per_cm3": 1.7e+19, "conduction_bottom_at": "Γ", "distance_to_the_next_conduction_band_eV": 0.04, "hole_mass_mₑ": 0.41, "hole_masses_by_direction_mₑ": {"along b": 0.25, "along c": 0.42, "along a": 1.0}, "hole_density_of_states_mass_mₑ": 0.48, "effective_density_of_valence_states_at_300_K_per_cm3": 8.3e+18, "valence_top_at": "Γ", "distance_to_the_next_valence_band_eV": 0.08}, "ground_state": {"method": "r²SCAN", "program": "dft", "energy_above_hull_meV_per_atom": 71, "magnetic_order": "none"}, "run_times": {"this_property": ["r²SCAN single point with band energies, 6 runs (12 atoms, 96 k-points): from 13 s (bands at 64 k-points) to 24 s (bands at 320 k-points) on 16 vCPUs (AMD EPYC), summing to 1.9 min.", "BoltzTraP2, band interpolation and Boltzmann transport (12 atoms, 6 bands, 524 irreducible k-points): 32 s on 4 vCPUs (AMD EPYC).", "Together these used 32 vCPU-minutes."]}}